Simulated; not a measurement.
{"formula": "BaCr(PO4)2", "space_group": "P-3", "property": "magnetic ordering temperature, exchange couplings and magnons", "method": {"name": "r²SCAN+U (U = 1 eV on Cr) fit to collinear orders' energies, with a classical Monte Carlo", "program": "The DFT code and UppASD 6.0.2", "known_error": "On oxides and fluorides with a U it was mostly too low, and came within a quarter of the measured ordering temperature for 7 of 9 in our first test but only 1 of 11 in a second, where it gave 0.1 to 2 times the measured one, and it was far too high for a ferromagnetic iodide."}, "notes": ["These values belong to the calculated collinear order, which may well not be the real one, and another order would have others.", "The couplings are from the energies of collinear orders, with the relaxed crystal held. 6 runs were made, in cells of up to 24 atoms. The k-meshes have 60 to 75 points.", "They are fitted to E = −Σ J e·e over pairs of unit vectors, so a positive J favours parallel spins. There are 3 couplings, out to 9.0 Å, which take in those of longer bonds. The fit has no separate term for 2 bonds within that reach, the shortest at 8.38 Å, so their couplings are either missing or taken in by others. They have as many terms as there are energies, so nothing tests the fit.", "The model leaves out anisotropy, which can hold a collinear order against a small gain.", "The Curie–Weiss temperature is much rougher than an ordering temperature, and can have the wrong sign where couplings compete.", "A coupling's neighbours are the number of such pairs that an atom of its first site has, on average.", "With the same couplings, quantum spins S would have mean-field and Curie–Weiss temperatures (S + 1)/S times as large as these classical ones.", "With a U the couplings and magnons may still be too strong. Classical spins order too low, which can hide that in the temperature.", "The remaining notes are on the crystal's structure and ground state.", "r²SCAN+U can choose the wrong magnetic order, or give one to a crystal that really has none."], "caution": "Some of these results are doubtful; see the notes after them.", "structure": {"cell": {"a": 4.84, "c": 7.595}, "sites": [["Ba", "1a", 0, 0, 0], ["Cr", "1b", 0, 0, 0.5], ["P", "2d", "1/3", "2/3", 0.2868], ["O", "2d", "1/3", "2/3", 0.087], ["O", "6g", 0.0607, 0.3406, 0.3506]], "relaxed_in": "r²SCAN+U (U = 1 eV on Cr)", "starting_structure": "a calculated one from the Alexandria database"}, "values": {"curie_temperature_K": null, "mean_field_temperature_K": 33, "curie_weiss_temperature_K": 32, "model_keeps_the_order": false, "magnon_bandwidth_meV": null, "mean_spins_with_what_they_induce_μB": {"Cr": 2.0}, "chief_couplings": [{"pair": "Cr–Cr", "distance_Å": 4.84, "neighbours": 6, "J_meV": 1.39}, {"pair": "Cr–Cr", "distance_Å": 7.59, "neighbours": 2, "J_meV": -0.03}, {"pair": "Cr–Cr", "distance_Å": 9.01, "neighbours": 6, "J_meV": 0.0}]}, "ground_state": {"method": "r²SCAN+U", "program": "dft", "energy_above_hull_meV_per_atom": 16, "magnetic_order": "ferromagnetic", "kind_of_order_is_decided_in_this_method": false}, "notes_on_the_results": {"notes": ["All of one atom's couplings add up to: Cr +8.33 meV.", "Cooled in UppASD, the model ends in another collinear order, 0.04 meV per spin below this order. That gain is 0.9% of the cooled state's energy. In that state the Cr–Cr pairs at 7.59 Å that are parallel in this order have a mean cosine of −1.00, and the Cr–Cr pairs at 9.01 Å that are parallel in this order have a mean cosine of −1.00.", "In a classical Monte Carlo (UppASD) the cooled state orders at 17 K, against 33 K in mean field. Since that state isn't the collinear order that was calculated, only the mean-field figure, which is nearly the same for both, is given as a value. In one direction its order has next to no stiffness, since its layers or chains are hardly coupled or since couplings cancel, and a lone layer or chain of such spins never quite orders. So the Monte Carlo's figure is only an estimate: the temperature at which the order spreads across the finite sample that was simulated, or across one of its layers. Whether and where the real crystal orders would depend on its anisotropy and on quantum fluctuations, which are left out.", "The remaining notes are on the crystal's structure and ground state.", "Another structure of this formula, one from OQMD in space group C2/m, lies 9 meV per atom below the crystal.", "The magnetic order is undecided, since the lowest states are too close to rank with confidence.", "In our tests on oxides of tetravalent or pentavalent Cr, so narrow a gap in r²SCAN with a U was typically a quarter of HSE06's. So it may be several times too narrow, though the only one that we could set against measurement was too wide."]}, "run_times": {"this_property": ["r²SCAN+U single point, 6 runs (24 atoms, spin-polarised): from 10 s (75 k-points) to 22 s (72 k-points) on 16 vCPUs (AMD EPYC), summing to 96 s.", "UppASD, classical Heisenberg Monte Carlo temperature scan with the model's ground state (1 spin and 7 couplings per cell, supercells of some thousands of spins): 43 s on 16 vCPUs (AMD EPYC).", "Together these used 37 vCPU-minutes."]}}